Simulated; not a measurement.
{"formula": "Ac5Sn2O12", "space_group": "C2/m", "property": "orbital make-up of the electronic states", "method": {"name": "r²SCAN, with Löwdin's projections of the states", "program": "our DFT code", "known_error": "In our tests on 61 crystals, our DFT code and VASP agreed within 0.05 eV on a centre and 1 point on a share nine times in ten, but another choice of orbitals often changes a share by 10 to 60% of itself, and typically moves a centre by 0.1 eV, or by 0.3 for an early metal's d and 0.7 for a metal's p."}, "notes": ["Our DFT code projects the states on free atoms' orbitals, made orthogonal by Löwdin's method, and our own script averages over energy, so counts and shares are approximate.", "A shell's centre is the mean energy of the middle 80% of its filled states, over all its element's atoms, and its marks are the means around their 10% and 90% points. Its count includes its share of the bonds, so a formally empty shell has one too.", "What a shell has below the lowest energy that is counted, as in the 2s bands of N, O and F, is left out, so its count can be short.", "Energies are from the Fermi level, and states are counted down to −12 eV, or −17 for Sn 5s. A shell may have gaps between its marks, so its centre is a mean and needn't be a level. Weight in a distant band can pull a mark far out, and the centre too.", "Densities of states are of both spins, and are converged to about 5%, except beside narrow peaks and in dips. Those at the Fermi level are averaged over about 0.1 eV, so beside a steep edge they take in its tail.", "The rest of the states lies in shells that aren't named, such as most elements' outer s, or in no orbital, as between the atoms. Most metals' empty p shells aren't projected on, so their neighbours' counts and shares take in part of that weight.", "The d shell of Ac is wide enough to take in part of the neighbours' states, so its weight in the filled states and at the Fermi level can be too high.", "The f shell of Ac is empty in the free atom, so its count is mixed in from other states, and its weight in the filled states and at the Fermi level depends much on the projection.", "These states are calculated without spin–orbit coupling, which would split Sn 5p.", "The remaining notes are on the crystal's structure and ground state.", "r²SCAN can give a metal moments that are too large, or that the real one lacks, and can choose the wrong order."], "caution": "The crystal's structure or ground state is in some doubt; see the notes after the results.", "structure": {"cell": {"a": 13.437, "b": 6.358, "c": 8.026, "beta": 107.08}, "sites": [["Ac", "2a", 0, 0, 0], ["Ac", "4i", 0.3031, 0, 0.6605], ["Ac", "4i", 0.3091, 0, 0.1445], ["Sn", "4h", 0, 0.2415, 0.5], ["O", "4i", 0.0014, 0, 0.6768], ["O", "4i", 0.4984, 0, 0.6713], ["O", "8j", 0.1562, 0.2484, 0.0782], ["O", "8j", 0.1591, 0.2643, 0.5792]], "relaxed_in": "r²SCAN", "starting_structure": "a calculated one from the Alexandria database"}, "values": {"filled_shells": {"Ac 6d": {"electrons_per_atom": 1.1, "centre_eV": -1.7, "lower_mark_eV": -4.1, "upper_mark_eV": -0.6}, "Ac 5f": {"electrons_per_atom": 0.4, "centre_eV": -1.27, "lower_mark_eV": -5.6, "upper_mark_eV": -0.3}, "Sn 5s": {"electrons_per_atom": 0.6, "centre_eV": -5.71, "lower_mark_eV": -7.1, "upper_mark_eV": -5.1}, "Sn 5p": {"electrons_per_atom": 0.9, "centre_eV": -3.23, "lower_mark_eV": -3.9, "upper_mark_eV": -2.1}, "O 2p": {"electrons_per_atom": 4.9, "centre_eV": -1.37, "lower_mark_eV": -3.8, "upper_mark_eV": -0.3}}, "states_at_the_fermi_level_per_eV_per_atom": 0.54, "mean_states_per_eV_per_atom_in_ranges_from_the_fermi_level": {"−1.5 to 0 eV": 1.45, "−0.3 to 0 eV": 1.12, "0 to 0.3 eV": 0.17, "0 to 1.5 eV": 0.033}, "shares_at_the_fermi_level_percent": {"O 2p": 89, "Ac 5f": 4, "Ac 6d": 2, "the rest": 6}, "states_at_the_fermi_level_per_eV_per_atom_of_its_element": {"Ac 6d": 0.039, "Ac 5f": 0.075, "Sn 5s": 0.001, "Sn 5p": 0.005, "O 2p": 0.76}}, "ground_state": {"method": "r²SCAN", "program": "our DFT code", "energy_above_hull_meV_per_atom": 37, "magnetic_order": "ferromagnetic", "kind_of_order_is_decided_in_this_method": false}, "notes_on_the_results": {"notes": ["Within 1.5 eV of the Fermi level the density of states, per eV and atom and averaged over about 0.1 eV, is highest (1.77) at −0.35 eV. It stays above half of that from −2.03 to −0.12 eV, which reaches beyond those 1.5 eV. Within 1.5 eV of the Fermi level it is lowest (0.000) at the upper end of that range.", "The remaining notes are on the crystal's structure and ground state.", "The magnetic order is undecided, since a rougher run with opposed spins, which are slight within the atomic spheres, ended near or below parallel spins and wasn't followed up.", "The crystal's carriers and moments are those of holes in its anions' p bands. A functional without exact exchange spreads such holes too far, and so can a hybrid on the same symmetric structure. A real crystal would probably trap them, on single anions or in bonds between two, and not be a magnetic metal."]}, "run_times": {"this_property": ["Our DFT code, r²SCAN single point with density of states (19 atoms, 180 k-points, 1,296-point k-mesh for the density of states, spin-polarised): 13 min on 16 vCPUs (Intel Xeon)."]}}